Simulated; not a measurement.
{"material": "amorphous Ti₀.₉Be₀.₁O₁.₉ on GaN", "family": "amorphous insulators on GaN and silicon carbide", "design": {"channel": "GaN", "host": "Ti", "guest": "Be", "share": 0.1, "nitrogen": 0}, "what": "one periodic stack of amorphous Ti₀.₉Be₀.₁O₁.₉ and GaN(0001), with two interfaces", "formula": "Be4Ga120Ti35H18N120O83", "method": "Quenched from the melt with the learned potential PET-MAD, and partly relaxed in r²SCAN with the channel's inner planes held. The barriers use this stack's line-up, HSE06 edges for the channel, and dielectric-dependent PBE0 edges for the vibrating glass. The channel is two mirrored halves, whose backs are capped with hydrogen and face each other across a gap.", "check_against_measurements": {"summary": "Barriers for holes were compared with 18 photoemission values from three groups, mostly of simple oxides on GaN. A change of insulator within one group's values was 0.63 eV off, against 1.03 eV for predicting no change, but among the metal oxides alone it was hardly better than predicting no change. Barriers for electrons failed the same check (1.6 eV off, no better than no change), and oxynitrides, the interface's own dipole and the other properties are unchecked.", "properties": {"barrier for holes": {"bar": "missed, with an error in a change of 0.63 eV, where 0.5 was allowed and predicting no change gives 1.03", "least_change_taken_as_resolved": "0.65 eV"}}, "failed": {"barrier for electrons": "an error in a change of 1.63 eV, against a bar of 0.50 and 1.60 for predicting no change"}}, "known_limit": "Against 12 measured cases on GaN and SiC, ten of this method's conduction edges were within about 0.8 eV, as often high as low. MgO's was about 3 eV too low, and that of an oxide of Al and Ti 1.5 eV too high. So a change in the barrier for electrons between insulators was no better than predicting none.", "caveats": ["By our own rule, a cell is partly crystallised if its cations' strongest Bragg peak is over half a perfect crystal's. Glassy ones have 0.15 to 0.4 of it, and some lie between.", "The hybrid's gaps of these glasses can miss those of real films by about 2 eV either way. Silica's is 9.9 eV against a measured 8.9 (Afanas'ev and Stesmans, 2000), and MgO's barriers on GaN are 2.3 eV for holes and 0.1 for electrons, against a measured 1.2 and 2.8 (Supardan and colleagues, 2019)."], "against_photoemission": "This very pair wasn't compared. In the check's TiO₂ on GaN, the insulator's conduction edge over the channel's valence edge is 0.53 eV above one group's measured value, and the barrier for holes is 0.34 eV above one group's measured value. This design may miss by another amount.", "quench_ps": 13.8, "partly_crystallised": false, "strongest_bragg_peak_of_the_cations": 0.187, "barriers_ev": {"electrons": 0.532, "holes": 1.053}, "r2scan_gap_at_one_k_point_ev": 2.331, "largest_force_left_ev_angstrom": 0.075, "structure_from_learned_potential": {"lattice_angstrom": [[9.567, 5.524, 0.0], [-9.567, 5.524, 0.0], [0.0, 0.0, 45.937]], "sites_fractional": [["Ga", 0.0068, 0.5073, 0.6078], ["Ga", 0.1662, 0.8369, 0.6092], ["Ga", 0.9973, 0.0055, 0.6118], ["Ga", 0.1653, 0.3353, 0.6109], ["Ga", 0.3349, 0.6698, 0.6111], ["Ga", 0.3311, 0.1712, 0.6107], ["Ga", 0.5015, 0.503, 0.6108], ["Ga", 0.6708, 0.8364, 0.6117], ["Ga", 0.4967, 0.9997, 0.613], ["Ga", 0.6619, 0.3338, 0.6107], ["Ga", 0.8367, 0.669, 0.6092], ["Ga", 0.8333, 0.1729, 0.6102], ["N", 0.1724, 0.674, 0.5951], ["N", 0.3332, 0.0054, 0.5974], ["N", 0.1643, 0.169, 0.5967], ["N", 0.3336, 0.5012, 0.5977], ["N", 0.5044, 0.8365, 0.5975], ["N", 0.4969, 0.3362, 0.5959], ["N", 0.6676, 0.6682, 0.5967], ["N", 0.8318, 0.0053, 0.597], ["N", 0.6627, 0.1667, 0.5977], ["N", 0.8333, 0.4992, 0.5969], ["N", 0.9988, 0.8396, 0.5966], ["N", 0.0014, 0.3369, 0.5958], ["Ga", 0.1682, 0.6679, 0.5535], ["Ga", 0.3341, 0.0012, 0.5547], ["Ga", 0.1662, 0.1667, 0.5545], ["Ga", 0.3333, 0.5, 0.5548], ["Ga", 0.501, 0.8341, 0.555], ["Ga", 0.4993, 0.3337, 0.5541], ["Ga", 0.6663, 0.6669, 0.5543], ["Ga", 0.833, 0.0003, 0.5546], ["Ga", 0.6656, 0.166, 0.5549], ["Ga", 0.8328, 0.4993, 0.5541], ["Ga", 0.9999, 0.8347, 0.5542], ["Ga", 0.0004, 0.3332, 0.5538], ["N", 0.0, 0.5, 0.5403], ["N", 0.1667, 0.8333, 0.5403], ["N", 0.0, 0.0, 0.5403], ["N", 0.1667, 0.3333, 0.5403], ["N", 0.3333, 0.6667, 0.5403], ["N", 0.3333, 0.1667, 0.5403], ["N", 0.5, 0.5, 0.5403], ["N", 0.6667, 0.8333, 0.5403], ["N", 0.5, 0.0, 0.5403], ["N", 0.6667, 0.3333, 0.5403], ["N", 0.8333, 0.6667, 0.5403], ["N", 0.8333, 0.1667, 0.5403], ["Ga", 0.0, 0.5, 0.4977], ["Ga", 0.1667, 0.8333, 0.4977], ["Ga", 0.0, 0.0, 0.4977], ["Ga", 0.1667, 0.3333, 0.4977], ["Ga", 0.3333, 0.6667, 0.4977], ["Ga", 0.3333, 0.1667, 0.4977], ["Ga", 0.5, 0.5, 0.4977], ["Ga", 0.6667, 0.8333, 0.4977], ["Ga", 0.5, 0.0, 0.4977], ["Ga", 0.6667, 0.3333, 0.4977], ["Ga", 0.8333, 0.6667, 0.4977], ["Ga", 0.8333, 0.1667, 0.4977], ["N", 0.1667, 0.6667, 0.4838], ["N", 0.3333, 1.0, 0.4838], ["N", 0.1667, 0.1667, 0.4838], ["N", 0.3333, 0.5, 0.4838], ["N", 0.5, 0.8333, 0.4838], ["N", 0.5, 0.3333, 0.4838], ["N", 0.6667, 0.6667, 0.4838], ["N", 0.8333, 1.0, 0.4838], ["N", 0.6667, 0.1667, 0.4838], ["N", 0.8333, 0.5, 0.4838], ["N", 0.0, 0.8333, 0.4838], ["N", 1.0, 0.3333, 0.4838], ["Ga", 0.1667, 0.6667, 0.4412], ["Ga", 0.3333, 1.0, 0.4412], ["Ga", 0.1667, 0.1667, 0.4412], ["Ga", 0.3333, 0.5, 0.4412], ["Ga", 0.5, 0.8333, 0.4412], ["Ga", 0.5, 0.3333, 0.4412], ["Ga", 0.6667, 0.6667, 0.4412], ["Ga", 0.8333, 1.0, 0.4412], ["Ga", 0.6667, 0.1667, 0.4412], ["Ga", 0.8333, 0.5, 0.4412], ["Ga", 0.0, 0.8333, 0.4412], ["Ga", 1.0, 0.3333, 0.4412], ["N", 0.0, 0.5, 0.4272], ["N", 0.1667, 0.8333, 0.4272], ["N", 0.0, 0.0, 0.4272], ["N", 0.1667, 0.3333, 0.4272], ["N", 0.3333, 0.6667, 0.4272], ["N", 0.3333, 0.1667, 0.4272], ["N", 0.5, 0.5, 0.4272], ["N", 0.6667, 0.8333, 0.4272], ["N", 0.5, 0.0, 0.4272], ["N", 0.6667, 0.3333, 0.4272], ["N", 0.8333, 0.6667, 0.4272], ["N", 0.8333, 0.1667, 0.4272], ["Ga", 0.0, 0.5, 0.3846], ["Ga", 0.1667, 0.8333, 0.3846], ["Ga", 0.0, 0.0, 0.3846], ["Ga", 0.1667, 0.3333, 0.3846], ["Ga", 0.3333, 0.6667, 0.3846], ["Ga", 0.3333, 0.1667, 0.3846], ["Ga", 0.5, 0.5, 0.3846], ["Ga", 0.6667, 0.8333, 0.3846], ["Ga", 0.5, 0.0, 0.3846], ["Ga", 0.6667, 0.3333, 0.3846], ["Ga", 0.8333, 0.6667, 0.3846], ["Ga", 0.8333, 0.1667, 0.3846], ["N", 0.1667, 0.6667, 0.3707], ["N", 0.3333, 1.0, 0.3707], ["N", 0.1667, 0.1667, 0.3707], ["N", 0.3333, 0.5, 0.3707], ["N", 0.5, 0.8333, 0.3707], ["N", 0.5, 0.3333, 0.3707], ["N", 0.6667, 0.6667, 0.3707], ["N", 0.8333, 1.0, 0.3707], ["N", 0.6667, 0.1667, 0.3707], ["N", 0.8333, 0.5, 0.3707], ["N", 0.0, 0.8333, 0.3707], ["N", 1.0, 0.3333, 0.3707], ["H", 0.3333, 1.0, 0.3485], ["H", 0.1667, 0.1667, 0.3485], ["H", 0.3333, 0.5, 0.3485], ["H", 0.5, 0.8333, 0.3485], ["H", 0.6667, 0.6667, 0.3485], ["H", 0.6667, 0.1667, 0.3485], ["H", 0.8333, 0.5, 0.3485], ["H", 0.0, 0.8333, 0.3485], ["H", 1.0, 0.3333, 0.3485], ["Ga", 0.9995, 0.4984, 0.0023], ["Ga", 0.164, 0.8298, 0.0014], ["Ga", 0.9964, 0.997, 0.9981], ["Ga", 0.1645, 0.333, 0.9994], ["Ga", 0.3332, 0.6686, 0.0002], ["Ga", 0.3302, 0.1666, 0.0012], ["Ga", 0.498, 0.5001, 0.0007], ["Ga", 0.6652, 0.8352, 0.0006], ["Ga", 0.4997, 0.0007, 0.9992], ["Ga", 0.6665, 0.3323, 0.0001], ["Ga", 0.8276, 0.6638, 0.9998], ["Ga", 0.8379, 0.169, 0.9975], ["N", 0.1657, 0.6662, 0.0153], ["N", 0.3313, 0.0002, 0.014], ["N", 0.1619, 0.1639, 0.0134], ["N", 0.3315, 0.5001, 0.0137], ["N", 0.4993, 0.8356, 0.0138], ["N", 0.4985, 0.3317, 0.0141], ["N", 0.6629, 0.6659, 0.0145], ["N", 0.8338, 0.0026, 0.0135], ["N", 0.6693, 0.1665, 0.0125], ["N", 0.8323, 0.5003, 0.014], ["N", 0.9963, 0.83, 0.0134], ["N", 0.0003, 0.3322, 0.0144], ["Ga", 0.1669, 0.6668, 0.0571], ["Ga", 0.3335, 0.0001, 0.0565], ["Ga", 0.1654, 0.1659, 0.0561], ["Ga", 0.3329, 0.5, 0.0563], ["Ga", 0.5, 0.8338, 0.0563], ["Ga", 0.5, 0.3331, 0.0566], ["Ga", 0.6663, 0.6667, 0.0567], ["Ga", 0.834, 0.0011, 0.0559], ["Ga", 0.6678, 0.1666, 0.0556], ["Ga", 0.8332, 0.5005, 0.0566], ["Ga", 0.9993, 0.8331, 0.0561], ["Ga", 0.9999, 0.3324, 0.0565], ["N", 0.0, 0.5, 0.0705], ["N", 0.1667, 0.8333, 0.0705], ["N", 0.0, 0.0, 0.0705], ["N", 0.1667, 0.3333, 0.0705], ["N", 0.3333, 0.6667, 0.0705], ["N", 0.3333, 0.1667, 0.0705], ["N", 0.5, 0.5, 0.0705], ["N", 0.6667, 0.8333, 0.0705], ["N", 0.5, 0.0, 0.0705], ["N", 0.6667, 0.3333, 0.0705], ["N", 0.8333, 0.6667, 0.0705], ["N", 0.8333, 0.1667, 0.0705], ["Ga", 0.0, 0.5, 0.1131], ["Ga", 0.1667, 0.8333, 0.1131], ["Ga", 0.0, 0.0, 0.1131], ["Ga", 0.1667, 0.3333, 0.1131], ["Ga", 0.3333, 0.6667, 0.1131], ["Ga", 0.3333, 0.1667, 0.1131], ["Ga", 0.5, 0.5, 0.1131], ["Ga", 0.6667, 0.8333, 0.1131], ["Ga", 0.5, 0.0, 0.1131], ["Ga", 0.6667, 0.3333, 0.1131], ["Ga", 0.8333, 0.6667, 0.1131], ["Ga", 0.8333, 0.1667, 0.1131], ["N", 0.1667, 0.6667, 0.127], ["N", 0.3333, 1.0, 0.127], ["N", 0.1667, 0.1667, 0.127], ["N", 0.3333, 0.5, 0.127], ["N", 0.5, 0.8333, 0.127], ["N", 0.5, 0.3333, 0.127], ["N", 0.6667, 0.6667, 0.127], ["N", 0.8333, 1.0, 0.127], ["N", 0.6667, 0.1667, 0.127], ["N", 0.8333, 0.5, 0.127], ["N", 0.0, 0.8333, 0.127], ["N", 1.0, 0.3333, 0.127], ["Ga", 0.1667, 0.6667, 0.1696], ["Ga", 0.3333, 1.0, 0.1696], ["Ga", 0.1667, 0.1667, 0.1696], ["Ga", 0.3333, 0.5, 0.1696], ["Ga", 0.5, 0.8333, 0.1696], ["Ga", 0.5, 0.3333, 0.1696], ["Ga", 0.6667, 0.6667, 0.1696], ["Ga", 0.8333, 1.0, 0.1696], ["Ga", 0.6667, 0.1667, 0.1696], ["Ga", 0.8333, 0.5, 0.1696], ["Ga", 0.0, 0.8333, 0.1696], ["Ga", 1.0, 0.3333, 0.1696], ["N", 0.0, 0.5, 0.1835], ["N", 0.1667, 0.8333, 0.1835], ["N", 0.0, 0.0, 0.1835], ["N", 0.1667, 0.3333, 0.1835], ["N", 0.3333, 0.6667, 0.1835], ["N", 0.3333, 0.1667, 0.1835], ["N", 0.5, 0.5, 0.1835], ["N", 0.6667, 0.8333, 0.1835], ["N", 0.5, 0.0, 0.1835], ["N", 0.6667, 0.3333, 0.1835], ["N", 0.8333, 0.6667, 0.1835], ["N", 0.8333, 0.1667, 0.1835], ["Ga", 0.0, 0.5, 0.2262], ["Ga", 0.1667, 0.8333, 0.2262], ["Ga", 0.0, 0.0, 0.2262], ["Ga", 0.1667, 0.3333, 0.2262], ["Ga", 0.3333, 0.6667, 0.2262], ["Ga", 0.3333, 0.1667, 0.2262], ["Ga", 0.5, 0.5, 0.2262], ["Ga", 0.6667, 0.8333, 0.2262], ["Ga", 0.5, 0.0, 0.2262], ["Ga", 0.6667, 0.3333, 0.2262], ["Ga", 0.8333, 0.6667, 0.2262], ["Ga", 0.8333, 0.1667, 0.2262], ["N", 0.1667, 0.6667, 0.2401], ["N", 0.3333, 1.0, 0.2401], ["N", 0.1667, 0.1667, 0.2401], ["N", 0.3333, 0.5, 0.2401], ["N", 0.5, 0.8333, 0.2401], ["N", 0.5, 0.3333, 0.2401], ["N", 0.6667, 0.6667, 0.2401], ["N", 0.8333, 1.0, 0.2401], ["N", 0.6667, 0.1667, 0.2401], ["N", 0.8333, 0.5, 0.2401], ["N", 0.0, 0.8333, 0.2401], ["N", 1.0, 0.3333, 0.2401], ["H", 0.3333, 1.0, 0.2623], ["H", 0.1667, 0.1667, 0.2623], ["H", 0.3333, 0.5, 0.2623], ["H", 0.5, 0.8333, 0.2623], ["H", 0.6667, 0.6667, 0.2623], ["H", 0.6667, 0.1667, 0.2623], ["H", 0.8333, 0.5, 0.2623], ["H", 0.0, 0.8333, 0.2623], ["H", 1.0, 0.3333, 0.2623], ["O", 0.8507, 0.2146, 0.6498], ["O", 0.0504, 0.6709, 0.9117], ["O", 0.98, 0.7337, 0.7032], ["Ti", 0.1707, 0.2102, 0.6778], ["O", 0.9944, 0.213, 0.8969], ["O", 0.8315, 0.2069, 0.8526], ["Ti", 0.4847, 0.3344, 0.6721], ["Ti", 0.6498, 0.474, 0.9391], ["O", 0.7573, 0.5133, 0.7973], ["Ti", 0.8727, 0.9764, 0.6841], ["O", 0.4453, 0.4106, 0.7962], ["O", 0.7578, 0.5386, 0.9054], ["Ti", 0.9904, 0.3141, 0.9301], ["Ti", 0.4631, 0.1304, 0.7328], ["O", 0.7849, 0.6548, 0.9594], ["O", 0.5246, 0.8335, 0.6975], ["O", 0.0426, 0.6502, 0.8558], ["Ti", 0.8092, 0.8253, 0.9427], ["Ti", 0.387, 0.8147, 0.6752], ["Ti", 0.0108, 0.2372, 0.8584], ["O", 0.8232, 0.8667, 0.7941], ["O", 0.033, 0.8781, 0.8857], ["O", 0.2096, 0.7496, 0.6985], ["Be", 0.933, 0.8303, 0.7831], ["O", 0.7544, 0.7898, 0.9041], ["Ti", 0.202, 0.8509, 0.8007], ["O", 0.3601, 0.6233, 0.8453], ["O", 0.6759, 0.8373, 0.961], ["O", 0.7875, 0.7986, 0.7005], ["O", 0.7962, 0.4449, 0.854], ["O", 0.2731, 0.0144, 0.7249], ["Ti", 0.8793, 0.426, 0.7736], ["O", 0.9003, 0.0993, 0.7625], ["Ti", 0.1649, 0.8137, 0.8855], ["O", 0.0128, 0.3769, 0.7624], ["O", 0.8809, 0.201, 0.9581], ["O", 0.5378, 0.7327, 0.8], ["O", 0.1328, 0.8079, 0.6482], ["O", 0.9972, 0.0402, 0.651], ["O", 0.555, 0.2374, 0.8245], ["O", 0.5296, 0.514, 0.6523], ["O", 0.0135, 0.8092, 0.8085], ["O", 0.3185, 0.6809, 0.9609], ["O", 0.2984, 0.961, 0.9071], ["O", 0.2176, 0.4819, 0.8035], ["Ti", 0.1606, 0.6372, 0.9423], ["Ti", 0.8064, 0.6874, 0.7314], ["Ti", 0.1608, 0.5761, 0.8299], ["O", 0.6839, 0.5331, 0.6999], ["O", 0.2927, 0.7658, 0.8176], ["O", 0.1636, 0.4967, 0.9185], ["Ti", 0.3881, 0.0728, 0.8394], ["O", 0.2664, 0.3289, 0.9043], ["Be", 0.084, 0.3594, 0.7902], ["O", 0.6756, 0.3595, 0.9604], ["O", 0.9697, 0.9582, 0.9588], ["O", 0.541, 0.029, 0.7311], ["O", 0.0052, 0.5422, 0.8045], ["O", 0.326, 0.0317, 0.7994], ["O", 0.3257, 0.3123, 0.6968], ["O", 0.0197, 0.5007, 0.9622], ["Ti", 0.9073, 0.2144, 0.7334], ["Ti", 0.3274, 0.3254, 0.9407], ["O", 0.62, 0.8154, 0.8557], ["O", 0.0341, 0.3017, 0.7028], ["Ti", 0.8962, 0.5168, 0.8906], ["O", 0.2611, 0.3306, 0.8477], ["O", 0.528, 0.4996, 0.8521], ["O", 0.6061, 0.3195, 0.6487], ["O", 0.8383, 0.6552, 0.6498], ["Be", 0.6184, 0.9717, 0.7124], ["O", 0.5536, 0.259, 0.7026], ["Ti", 0.8745, 0.5886, 0.8306], ["O", 0.1105, 0.4453, 0.8604], ["Ti", 0.0482, 0.6732, 0.6738], ["O", 0.1421, 0.3317, 0.6516], ["O", 0.0372, 0.0678, 0.7027], ["O", 0.7874, 0.2839, 0.7355], ["Ti", 0.6426, 0.6873, 0.8751], ["O", 0.4601, 0.9677, 0.6518], ["O", 0.8832, 0.3719, 0.9099], ["Ti", 0.2921, 0.5724, 0.8876], ["O", 0.7167, 0.8277, 0.6507], ["O", 0.9702, 0.8239, 0.7511], ["O", 0.1836, 0.7873, 0.7631], ["O", 0.6944, 0.0164, 0.8096], ["O", 0.3489, 0.6768, 0.6504], ["Ti", 0.8717, 0.0539, 0.8014], ["O", 0.7827, 0.056, 0.7063], ["Ti", 0.139, 0.8352, 0.729], ["Ti", 0.576, 0.3595, 0.7948], ["O", 0.4675, 0.5986, 0.8956], ["O", 0.6844, 0.6803, 0.7563], ["O", 0.5349, 0.265, 0.7615], ["O", 0.049, 0.5264, 0.6473], ["O", 0.3131, 0.1588, 0.9589], ["O", 0.4772, 0.0171, 0.9598], ["O", 0.3822, 0.1866, 0.8669], ["Ti", 0.9875, 0.357, 0.6683], ["O", 0.7652, 0.2786, 0.7949], ["O", 0.8333, 0.527, 0.7435], ["O", 0.9698, 0.0393, 0.8426], ["O", 0.3188, 0.204, 0.6507], ["O", 0.181, 0.8281, 0.9605], ["Ti", 0.321, 0.9969, 0.9452], ["O", 0.2029, 0.9199, 0.8464], ["O", 0.8946, 0.4531, 0.6881], ["O", 0.1777, 0.3255, 0.959], ["O", 0.5098, 0.0034, 0.8429], ["O", 0.4949, 0.353, 0.9149], ["O", 0.4867, 0.474, 0.9601], ["Be", 0.67, 0.7534, 0.7836], ["Ti", 0.9936, 0.8887, 0.8493], ["Ti", 0.498, 0.8123, 0.829], ["O", 0.8199, 0.7132, 0.8487], ["Ti", 0.6892, 0.1653, 0.8283], ["O", 0.2907, 0.7312, 0.8879], ["Ti", 0.7012, 0.6647, 0.6686], ["Ti", 0.3718, 0.4705, 0.8249], ["O", 0.0092, 0.2365, 0.8111], ["Ti", 0.7505, 0.4052, 0.7118], ["Ti", 0.4101, 0.3525, 0.8791]]}, "structure_after_r2scan": {"lattice_angstrom": [[9.567, 5.524, 0.0], [-9.567, 5.524, 0.0], [0.0, 0.0, 45.937]], "sites_fractional": [["Ga", 0.0075, 0.5052, 0.6078], ["Ga", 0.1663, 0.8345, 0.6095], ["Ga", 0.9988, 0.0033, 0.6114], ["Ga", 0.1662, 0.3335, 0.6108], ["Ga", 0.3358, 0.6682, 0.611], ["Ga", 0.3323, 0.1688, 0.6103], ["Ga", 0.5022, 0.5012, 0.6111], ["Ga", 0.6725, 0.8346, 0.6119], ["Ga", 0.4972, 0.9969, 0.6134], ["Ga", 0.6629, 0.332, 0.6109], ["Ga", 0.8371, 0.6667, 0.6095], ["Ga", 0.8335, 0.1706, 0.6105], ["N", 0.1729, 0.6721, 0.5953], ["N", 0.3339, 0.0026, 0.5976], ["N", 0.1657, 0.1677, 0.5966], ["N", 0.3346, 0.4995, 0.5977], ["N", 0.5055, 0.8349, 0.5977], ["N", 0.4983, 0.335, 0.5961], ["N", 0.6685, 0.6665, 0.5969], ["N", 0.8332, 0.0037, 0.5972], ["N", 0.6633, 0.1648, 0.598], ["N", 0.8341, 0.4976, 0.597], ["N", 0.9995, 0.8371, 0.5967], ["N", 0.0018, 0.3348, 0.596], ["Ga", 0.1683, 0.6678, 0.5535], ["Ga", 0.3341, 0.0007, 0.5547], ["Ga", 0.1664, 0.1668, 0.5544], ["Ga", 0.3336, 0.4999, 0.5548], ["Ga", 0.5013, 0.8341, 0.5551], ["Ga", 0.4996, 0.3338, 0.5541], ["Ga", 0.6664, 0.6667, 0.5544], ["Ga", 0.8331, 0.0003, 0.5546], ["Ga", 0.6656, 0.1658, 0.555], ["Ga", 0.8329, 0.4992, 0.5542], ["Ga", 1.0, 0.8344, 0.5542], ["Ga", 0.0003, 0.333, 0.5539], ["N", 0.0, 0.5, 0.5403], ["N", 0.1667, 0.8333, 0.5403], ["N", 0.0, 0.0, 0.5403], ["N", 0.1667, 0.3333, 0.5403], ["N", 0.3333, 0.6667, 0.5403], ["N", 0.3333, 0.1667, 0.5403], ["N", 0.5, 0.5, 0.5403], ["N", 0.6667, 0.8333, 0.5403], ["N", 0.5, 0.0, 0.5403], ["N", 0.6667, 0.3333, 0.5403], ["N", 0.8333, 0.6667, 0.5403], ["N", 0.8333, 0.1667, 0.5403], ["Ga", 0.0, 0.5, 0.4977], ["Ga", 0.1667, 0.8333, 0.4977], ["Ga", 0.0, 0.0, 0.4977], ["Ga", 0.1667, 0.3333, 0.4977], ["Ga", 0.3333, 0.6667, 0.4977], ["Ga", 0.3333, 0.1667, 0.4977], ["Ga", 0.5, 0.5, 0.4977], ["Ga", 0.6667, 0.8333, 0.4977], ["Ga", 0.5, 0.0, 0.4977], ["Ga", 0.6667, 0.3333, 0.4977], ["Ga", 0.8333, 0.6667, 0.4977], ["Ga", 0.8333, 0.1667, 0.4977], ["N", 0.1667, 0.6667, 0.4838], ["N", 0.3333, 1.0, 0.4838], ["N", 0.1667, 0.1667, 0.4838], ["N", 0.3333, 0.5, 0.4838], ["N", 0.5, 0.8333, 0.4838], ["N", 0.5, 0.3333, 0.4838], ["N", 0.6667, 0.6667, 0.4838], ["N", 0.8333, 1.0, 0.4838], ["N", 0.6667, 0.1667, 0.4838], ["N", 0.8333, 0.5, 0.4838], ["N", 0.0, 0.8333, 0.4838], ["N", 1.0, 0.3333, 0.4838], ["Ga", 0.1667, 0.6667, 0.4412], ["Ga", 0.3333, 1.0, 0.4412], ["Ga", 0.1667, 0.1667, 0.4412], ["Ga", 0.3333, 0.5, 0.4412], ["Ga", 0.5, 0.8333, 0.4412], ["Ga", 0.5, 0.3333, 0.4412], ["Ga", 0.6667, 0.6667, 0.4412], ["Ga", 0.8333, 1.0, 0.4412], ["Ga", 0.6667, 0.1667, 0.4412], ["Ga", 0.8333, 0.5, 0.4412], ["Ga", 0.0, 0.8333, 0.4412], ["Ga", 1.0, 0.3333, 0.4412], ["N", 0.0, 0.5, 0.4272], ["N", 0.1667, 0.8333, 0.4272], ["N", 0.0, 0.0, 0.4272], ["N", 0.1667, 0.3333, 0.4272], ["N", 0.3333, 0.6667, 0.4272], ["N", 0.3333, 0.1667, 0.4272], ["N", 0.5, 0.5, 0.4272], ["N", 0.6667, 0.8333, 0.4272], ["N", 0.5, 0.0, 0.4272], ["N", 0.6667, 0.3333, 0.4272], ["N", 0.8333, 0.6667, 0.4272], ["N", 0.8333, 0.1667, 0.4272], ["Ga", 0.0, 0.5, 0.3846], ["Ga", 0.1667, 0.8333, 0.3846], ["Ga", 0.0, 0.0, 0.3846], ["Ga", 0.1667, 0.3333, 0.3846], ["Ga", 0.3333, 0.6667, 0.3846], ["Ga", 0.3333, 0.1667, 0.3846], ["Ga", 0.5, 0.5, 0.3846], ["Ga", 0.6667, 0.8333, 0.3846], ["Ga", 0.5, 0.0, 0.3846], ["Ga", 0.6667, 0.3333, 0.3846], ["Ga", 0.8333, 0.6667, 0.3846], ["Ga", 0.8333, 0.1667, 0.3846], ["N", 0.1667, 0.6667, 0.3707], ["N", 0.3333, 1.0, 0.3707], ["N", 0.1667, 0.1667, 0.3707], ["N", 0.3333, 0.5, 0.3707], ["N", 0.5, 0.8333, 0.3707], ["N", 0.5, 0.3333, 0.3707], ["N", 0.6667, 0.6667, 0.3707], ["N", 0.8333, 1.0, 0.3707], ["N", 0.6667, 0.1667, 0.3707], ["N", 0.8333, 0.5, 0.3707], ["N", 0.0, 0.8333, 0.3707], ["N", 1.0, 0.3333, 0.3707], ["H", 0.3333, 1.0, 0.3485], ["H", 0.1667, 0.1667, 0.3485], ["H", 0.3333, 0.5, 0.3485], ["H", 0.5, 0.8333, 0.3485], ["H", 0.6667, 0.6667, 0.3485], ["H", 0.6667, 0.1667, 0.3485], ["H", 0.8333, 0.5, 0.3485], ["H", 0.0, 0.8333, 0.3485], ["H", 1.0, 0.3333, 0.3485], ["Ga", 0.0008, 0.4979, 0.0023], ["Ga", 0.1647, 0.8289, 0.0013], ["Ga", 0.9963, 0.9957, 0.9983], ["Ga", 0.1655, 0.3318, 0.9993], ["Ga", 0.3337, 0.668, 0.0004], ["Ga", 0.3305, 0.1651, 0.001], ["Ga", 0.4985, 0.4991, 0.0006], ["Ga", 0.6658, 0.834, 0.0006], ["Ga", 0.5005, 0.0003, 0.9995], ["Ga", 0.667, 0.3318, 0.0003], ["Ga", 0.8283, 0.6631, 0.0], ["Ga", 0.8391, 0.1686, 0.9976], ["N", 0.1667, 0.6657, 0.0154], ["N", 0.3319, 0.9995, 0.0142], ["N", 0.1627, 0.1629, 0.0134], ["N", 0.3322, 0.4992, 0.0136], ["N", 0.5001, 0.835, 0.0139], ["N", 0.4987, 0.3308, 0.014], ["N", 0.6635, 0.6649, 0.0145], ["N", 0.8341, 0.0017, 0.0135], ["N", 0.6703, 0.1663, 0.0126], ["N", 0.8332, 0.4997, 0.014], ["N", 0.9971, 0.8292, 0.0134], ["N", 0.0017, 0.3318, 0.0144], ["Ga", 0.1669, 0.6668, 0.0571], ["Ga", 0.3334, 0.0, 0.0566], ["Ga", 0.1654, 0.1659, 0.0561], ["Ga", 0.3329, 0.4998, 0.0562], ["Ga", 0.5001, 0.8337, 0.0564], ["Ga", 0.4999, 0.333, 0.0565], ["Ga", 0.6662, 0.6665, 0.0566], ["Ga", 0.8339, 0.001, 0.0559], ["Ga", 0.6679, 0.1664, 0.0557], ["Ga", 0.8334, 0.5005, 0.0566], ["Ga", 0.9994, 0.833, 0.0561], ["Ga", 0.0002, 0.3324, 0.0565], ["N", 0.0, 0.5, 0.0705], ["N", 0.1667, 0.8333, 0.0705], ["N", 0.0, 0.0, 0.0705], ["N", 0.1667, 0.3333, 0.0705], ["N", 0.3333, 0.6667, 0.0705], ["N", 0.3333, 0.1667, 0.0705], ["N", 0.5, 0.5, 0.0705], ["N", 0.6667, 0.8333, 0.0705], ["N", 0.5, 0.0, 0.0705], ["N", 0.6667, 0.3333, 0.0705], ["N", 0.8333, 0.6667, 0.0705], ["N", 0.8333, 0.1667, 0.0705], ["Ga", 0.0, 0.5, 0.1131], ["Ga", 0.1667, 0.8333, 0.1131], ["Ga", 0.0, 0.0, 0.1131], ["Ga", 0.1667, 0.3333, 0.1131], ["Ga", 0.3333, 0.6667, 0.1131], ["Ga", 0.3333, 0.1667, 0.1131], ["Ga", 0.5, 0.5, 0.1131], ["Ga", 0.6667, 0.8333, 0.1131], ["Ga", 0.5, 0.0, 0.1131], ["Ga", 0.6667, 0.3333, 0.1131], ["Ga", 0.8333, 0.6667, 0.1131], ["Ga", 0.8333, 0.1667, 0.1131], ["N", 0.1667, 0.6667, 0.127], ["N", 0.3333, 1.0, 0.127], ["N", 0.1667, 0.1667, 0.127], ["N", 0.3333, 0.5, 0.127], ["N", 0.5, 0.8333, 0.127], ["N", 0.5, 0.3333, 0.127], ["N", 0.6667, 0.6667, 0.127], ["N", 0.8333, 1.0, 0.127], ["N", 0.6667, 0.1667, 0.127], ["N", 0.8333, 0.5, 0.127], ["N", 0.0, 0.8333, 0.127], ["N", 1.0, 0.3333, 0.127], ["Ga", 0.1667, 0.6667, 0.1696], ["Ga", 0.3333, 1.0, 0.1696], ["Ga", 0.1667, 0.1667, 0.1696], ["Ga", 0.3333, 0.5, 0.1696], ["Ga", 0.5, 0.8333, 0.1696], ["Ga", 0.5, 0.3333, 0.1696], ["Ga", 0.6667, 0.6667, 0.1696], ["Ga", 0.8333, 1.0, 0.1696], ["Ga", 0.6667, 0.1667, 0.1696], ["Ga", 0.8333, 0.5, 0.1696], ["Ga", 0.0, 0.8333, 0.1696], ["Ga", 1.0, 0.3333, 0.1696], ["N", 0.0, 0.5, 0.1835], ["N", 0.1667, 0.8333, 0.1835], ["N", 0.0, 0.0, 0.1835], ["N", 0.1667, 0.3333, 0.1835], ["N", 0.3333, 0.6667, 0.1835], ["N", 0.3333, 0.1667, 0.1835], ["N", 0.5, 0.5, 0.1835], ["N", 0.6667, 0.8333, 0.1835], ["N", 0.5, 0.0, 0.1835], ["N", 0.6667, 0.3333, 0.1835], ["N", 0.8333, 0.6667, 0.1835], ["N", 0.8333, 0.1667, 0.1835], ["Ga", 0.0, 0.5, 0.2262], ["Ga", 0.1667, 0.8333, 0.2262], ["Ga", 0.0, 0.0, 0.2262], ["Ga", 0.1667, 0.3333, 0.2262], ["Ga", 0.3333, 0.6667, 0.2262], ["Ga", 0.3333, 0.1667, 0.2262], ["Ga", 0.5, 0.5, 0.2262], ["Ga", 0.6667, 0.8333, 0.2262], ["Ga", 0.5, 0.0, 0.2262], ["Ga", 0.6667, 0.3333, 0.2262], ["Ga", 0.8333, 0.6667, 0.2262], ["Ga", 0.8333, 0.1667, 0.2262], ["N", 0.1667, 0.6667, 0.2401], ["N", 0.3333, 1.0, 0.2401], ["N", 0.1667, 0.1667, 0.2401], ["N", 0.3333, 0.5, 0.2401], ["N", 0.5, 0.8333, 0.2401], ["N", 0.5, 0.3333, 0.2401], ["N", 0.6667, 0.6667, 0.2401], ["N", 0.8333, 1.0, 0.2401], ["N", 0.6667, 0.1667, 0.2401], ["N", 0.8333, 0.5, 0.2401], ["N", 0.0, 0.8333, 0.2401], ["N", 1.0, 0.3333, 0.2401], ["H", 0.3333, 1.0, 0.2623], ["H", 0.1667, 0.1667, 0.2623], ["H", 0.3333, 0.5, 0.2623], ["H", 0.5, 0.8333, 0.2623], ["H", 0.6667, 0.6667, 0.2623], ["H", 0.6667, 0.1667, 0.2623], ["H", 0.8333, 0.5, 0.2623], ["H", 0.0, 0.8333, 0.2623], ["H", 1.0, 0.3333, 0.2623], ["O", 0.8534, 0.2053, 0.6506], ["O", 0.0551, 0.6659, 0.9119], ["O", 0.9853, 0.7281, 0.7036], ["Ti", 0.1756, 0.2016, 0.6763], ["O", 0.9986, 0.2042, 0.8974], ["O", 0.8336, 0.196, 0.853], ["Ti", 0.4878, 0.3307, 0.6721], ["Ti", 0.6521, 0.4709, 0.9391], ["O", 0.761, 0.4993, 0.7977], ["Ti", 0.8754, 0.9723, 0.6836], ["O", 0.4497, 0.4007, 0.7961], ["O", 0.7626, 0.5343, 0.9058], ["Ti", 0.9958, 0.307, 0.93], ["Ti", 0.4663, 0.1227, 0.7323], ["O", 0.7859, 0.6519, 0.9598], ["O", 0.5269, 0.8232, 0.6974], ["O", 0.0455, 0.6416, 0.8564], ["Ti", 0.8112, 0.822, 0.9429], ["Ti", 0.3903, 0.8079, 0.6751], ["Ti", 0.0108, 0.2237, 0.8586], ["O", 0.8284, 0.8569, 0.795], ["O", 0.0393, 0.8713, 0.8858], ["O", 0.2132, 0.7419, 0.6986], ["Be", 0.9378, 0.8205, 0.7837], ["O", 0.7588, 0.7839, 0.9041], ["Ti", 0.2063, 0.8402, 0.8008], ["O", 0.3645, 0.6129, 0.8454], ["O", 0.677, 0.8323, 0.961], ["O", 0.7951, 0.7963, 0.7006], ["O", 0.8001, 0.4363, 0.8546], ["O", 0.2754, 0.0074, 0.7252], ["Ti", 0.8827, 0.4164, 0.7735], ["O", 0.8963, 0.0877, 0.7625], ["Ti", 0.1722, 0.8055, 0.8851], ["O", 0.0151, 0.3654, 0.7631], ["O", 0.8847, 0.1972, 0.9584], ["O", 0.5434, 0.7208, 0.8004], ["O", 0.1357, 0.8041, 0.6486], ["O", 0.0045, 0.034, 0.6509], ["O", 0.5602, 0.2274, 0.8246], ["O", 0.5316, 0.5101, 0.6526], ["O", 0.0181, 0.799, 0.809], ["O", 0.3217, 0.679, 0.9611], ["O", 0.3044, 0.951, 0.9071], ["O", 0.2209, 0.4698, 0.8036], ["Ti", 0.1643, 0.6309, 0.9419], ["Ti", 0.813, 0.6824, 0.7314], ["Ti", 0.166, 0.5644, 0.8297], ["O", 0.6892, 0.5306, 0.7003], ["O", 0.2977, 0.7553, 0.8177], ["O", 0.1674, 0.4899, 0.9187], ["Ti", 0.3925, 0.0629, 0.8396], ["O", 0.2713, 0.3258, 0.9039], ["Be", 0.0873, 0.3468, 0.7904], ["O", 0.6783, 0.3576, 0.9606], ["O", 0.9708, 0.9551, 0.9591], ["O", 0.543, 0.0199, 0.7308], ["O", 0.01, 0.5321, 0.805], ["O", 0.3278, 0.0221, 0.7998], ["O", 0.3287, 0.3052, 0.6965], ["O", 0.0241, 0.4994, 0.9625], ["Ti", 0.9065, 0.2061, 0.7332], ["Ti", 0.3307, 0.3213, 0.9403], ["O", 0.6223, 0.8065, 0.8561], ["O", 0.032, 0.3019, 0.7035], ["Ti", 0.9003, 0.5109, 0.8909], ["O", 0.2695, 0.3232, 0.8477], ["O", 0.5336, 0.4909, 0.8524], ["O", 0.6128, 0.3181, 0.6492], ["O", 0.8386, 0.6514, 0.65], ["Be", 0.6197, 0.9619, 0.7121], ["O", 0.5558, 0.2555, 0.703], ["Ti", 0.8797, 0.5787, 0.8308], ["O", 0.1148, 0.4344, 0.8602], ["Ti", 0.053, 0.6679, 0.6739], ["O", 0.1447, 0.3257, 0.6517], ["O", 0.0396, 0.0691, 0.7025], ["O", 0.7893, 0.2777, 0.7359], ["Ti", 0.6486, 0.6796, 0.8752], ["O", 0.4625, 0.9627, 0.6523], ["O", 0.8896, 0.3674, 0.9103], ["Ti", 0.2964, 0.5605, 0.8874], ["O", 0.7191, 0.8252, 0.6511], ["O", 0.9762, 0.8168, 0.7518], ["O", 0.1891, 0.7774, 0.7632], ["O", 0.6949, 0.0032, 0.8099], ["O", 0.3486, 0.6693, 0.6504], ["Ti", 0.8738, 0.0442, 0.8009], ["O", 0.783, 0.0485, 0.7063], ["Ti", 0.1441, 0.8265, 0.7293], ["Ti", 0.5789, 0.3489, 0.7949], ["O", 0.4731, 0.5913, 0.8958], ["O", 0.6911, 0.6732, 0.7567], ["O", 0.5402, 0.2525, 0.7618], ["O", 0.0493, 0.5206, 0.6474], ["O", 0.315, 0.1546, 0.9589], ["O", 0.4791, 0.0138, 0.9601], ["O", 0.3877, 0.1766, 0.8674], ["Ti", 0.9908, 0.351, 0.6682], ["O", 0.7749, 0.2681, 0.7956], ["O", 0.8374, 0.5206, 0.7437], ["O", 0.9726, 0.0303, 0.8442], ["O", 0.3232, 0.1976, 0.6504], ["O", 0.1838, 0.827, 0.9607], ["Ti", 0.3237, 0.9923, 0.945], ["O", 0.2091, 0.9096, 0.8468], ["O", 0.8981, 0.4498, 0.6884], ["O", 0.1814, 0.3226, 0.959], ["O", 0.513, 0.9927, 0.8433], ["O", 0.4973, 0.3469, 0.9151], ["O", 0.4884, 0.4701, 0.9601], ["Be", 0.6762, 0.7454, 0.7839], ["Ti", 0.9966, 0.8791, 0.8495], ["Ti", 0.5037, 0.8043, 0.8288], ["O", 0.8238, 0.7029, 0.8493], ["Ti", 0.6926, 0.1545, 0.8282], ["O", 0.2931, 0.719, 0.8875], ["Ti", 0.7032, 0.6616, 0.669], ["Ti", 0.3781, 0.4633, 0.8246], ["O", 0.0149, 0.2237, 0.8113], ["Ti", 0.7535, 0.4006, 0.7117], ["Ti", 0.4146, 0.3436, 0.8785]]}, "definitions": "The barrier for holes is the channel's valence edge less the insulator's, and that for electrons is the insulator's conduction edge less the channel's. By our own rule, the glass's valence edge passes over one filled level for every 20 anions, which in oxides usually puts it 0.2 to 0.7 eV under the highest, and with nitrogen can put it further. Its conduction edge passes over up to as many empty levels that are spread over fewer than ten atoms.", "run_times": ["r²SCAN and HSE06 on the channel's crystal (4 atoms): 11 s on 16 vCPUs (Intel Xeon).", "melt, quench and vibrations of the glass with PET-MAD, 6 runs (107 atoms): 1,165 to 1,491 s each on 4 vCPUs (Intel Xeon).", "r²SCAN relaxation of the glass in the DFT code, 6 runs (107 atoms): 322 to 724 s each on 16 vCPUs (Intel Xeon).", "levels of the glass in the DFT code, once with HSE06 and twice with dielectric-dependent PBE0, 6 runs (107 atoms): 495 to 967 s each on 16 vCPUs (Intel Xeon).", "melt and quench of the insulator on the channel with PET-MAD, 10 runs (290 atoms): 1,353 to 1,752 s each on 16 vCPUs (AMD EPYC).", "r²SCAN relaxation of the stack in the DFT code, 10 runs (380 atoms): 423 to 1,025 s each on 16 vCPUs (Intel Xeon)."]}